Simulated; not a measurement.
{"step": "Ir(cyclo[C(CH2)CHCHCHCH])(cod)* → Ir(cod)* + cyclo[C(CH2)CHCHCHCH]*", "abbreviations": {"cod": "1,5-cyclooctadiene, C8H12"}, "face": "Ir(100)", "about": "Part of a network of reactions for the thermal atomic layer deposition of Ir on itself. The slab was cut from the crystal at rev-vdW-DF2's lattice (a = 3.859 Å), and is 7.7 Å thick, with its lowest 60% of atoms held. In rev-vdW-DF2 its surface energy is 22% above that of the lowest face that was tried, (111). In rev-vdW-DF2's tests of this slab with Cl, CO and an adatom, a finer k-mesh than the energies' moved an energy of adsorption by up to 0.009 eV (0.5%), a wider cell (where the site was the same) by 0.02 eV (0.9%), and more held layers by 0.06 eV (3.3%), where the percentages are of those energies' mean size. This face is as it was cut. A real clean Ir(100) takes on a denser, nearly hexagonal top layer, which many adsorbates undo, and which wasn't calculated.", "method": "Plane-wave PAW DFT in our DFT code. rev-vdW-DF2 made the structures and vibrations, from starts that learned potentials proposed, and r²SCAN+rVV10, optB88-vdW and RPBE are single points on those structures. optB88-vdW is close kin to rev-vdW-DF2, so their agreement shows little, and RPBE has no dispersion, so it binds large fragments too weakly. A star marks what is adsorbed. Each fragment is alone in its cell on a clean face, where a film that grows is crowded and rough. Energies are electronic, with no zero-point energy unless they say so. The slab is Ir125, with its lowest 75 atoms held, in a cell of 1.86 nm² by 27.5 Å, with a dipole correction. Its k-mesh is 2×2 shifted for structures and 3×3 shifted for energies, which are extrapolated from a Gaussian smearing of 0.2 eV. Each energy had a search for lower electronic states. rev-vdW-DF2's also tested for a magnet, and the other methods have spin only where it found one. Wavenumbers are with the slab held still, so by the reduced mass the stretch of a bond to one of its atoms is too low, by up to about half where that atom is much the lighter. Reactants and products are each at their lowest found, and apart, from runs that aren't among those timed here. Atoms count as bonded within 1.22 times the sum of their covalent radii plus 0.1 Å, and hollows of different stacking aren't told apart.", "search": "The learned potential PET-MAD began 32 scans, and refined the lowest, which it also tried at 24 other places. Another learned potential climbed from 32 copies of the lowest tops. DFT tried 3 of the lowest paths, and a lower one may exist. Moves between sites and conformers are taken to be faster than the step. One calculator jumped between all these structures, which is the likely cause of any warning on its trajectory's energy.", "known_errors": ["Against 15 barriers of small molecules on Ru, Rh, Ir and NiAl, derived from measurements (three are those of functionals that match molecular beams, one of them RPBE), the mean absolute error was 0.41 eV (46% of the mean size) in rev-vdW-DF2, 0.50 (55%) in r²SCAN+rVV10, 0.35 (39%) in optB88-vdW and 0.16 (18%) in RPBE. On average rev-vdW-DF2 put the 7 from the gas 0.56 eV (77%) too low, the 5 splittings on the surface 0.29 eV (31%) too low and the 3 recombinations 0.28 eV (22%) too high. In rev-vdW-DF2, 29 differences between them of over 0.2 eV (0.87 on average) were 58% off, and 86% had the right sign. So rev-vdW-DF2 missed our pass mark (0.2 eV and 25%, with differences under 50% off and 85% right in sign). RPBE met it. Trends between faces are barely tested. No measured case had a halogen, a precursor or a large ligand, or was on Mo or a silicide.", "In all 26 whole reactions that were checked against tabulated enthalpies (of metal halides, carbonyls and RuO₄), all four methods put the way from the gaseous precursor to the film too far uphill, by a mean 1.6 to 1.9 eV a molecule (47% to 57% of the mean size). Their spread doesn't show this error, and how it's shared among the steps is unknown.", "A random 162 steps were searched again on PET-MAD alone, about three times as hard and from another seed. In rev-vdW-DF2 its top was over 0.1 eV lower (about 14% of a typical barrier) in 24, and that much higher in 11. Only 10 of the lower ones were converged saddles that lead to the products, and those were at most 0.5 eV lower.", "As a test of the program alone, VASP made r²SCAN+rVV10 single points on the same structures for 1099 steps of smaller fragments without spin. Its barriers differed from our DFT code's by a mean 0.004 eV (0.6% of their mean size), and by at most 0.03."], "outcome": "The top is a saddle that was converged on DFT's forces, with a negative curvature along its mode. DFT relaxations from its two sides gave the structures before and after it. Those could stop at 0.05 eV/Å, so either may be a shelf and no true minimum.", "top_above_the_reactants_eV": {"rev-vdW-DF2": 0.52, "r²SCAN+rVV10": 0.59, "optB88-vdW": 0.38, "RPBE": 0.15, "range": "0.44 eV, 107% of their mean size (0.21 eV without RPBE)"}, "reaction_energy_eV": {"rev-vdW-DF2": -0.97, "r²SCAN+rVV10": -0.92, "optB88-vdW": -1.11, "RPBE": -1.69, "range": "0.77 eV, 66% of their mean size (0.19 eV without RPBE)", "signs": "agree"}, "rates": {"about": "By transition-state theory, at kT/h over the highest in free energy of the top and the two sides, with no tunnelling, diffusion or count of equivalent paths. Where two fragments meet, a constant is per site, and is to be multiplied by both coverages. The adsorbate's atoms vibrate harmonically on a rigid slab, with imaginary modes and those under 50 cm⁻¹ raised to that, which understates the entropy of what is loosely bound.", "°C": [200, 300, 400], "forward": {"rev-vdW-DF2_zero_point_change_to_the_top_eV": 0.05, "rev-vdW-DF2_prefactor_over_the_top_at_300_°C_per_s": "4.3e+13", "log10_rate_constant_per_s": {"rev-vdW-DF2": [7.6, 8.7, 9.5], "r²SCAN+rVV10": [6.7, 8.0, 8.9], "optB88-vdW": [9.0, 9.9, 10.5], "RPBE": [11.5, 11.9, 12.3], "range": [4.8, 3.9, 3.4], "range_without_RPBE": [2.3, 1.9, 1.6]}}, "backward": {"rev-vdW-DF2_zero_point_change_to_the_top_eV": -0.06, "rev-vdW-DF2_prefactor_over_the_top_at_300_°C_per_s": "2.6e+12", "log10_rate_constant_per_s": {"rev-vdW-DF2": [-2.8, -0.1, 1.8], "r²SCAN+rVV10": [-3.1, -0.3, 1.6], "optB88-vdW": [-2.9, -0.2, 1.7], "RPBE": [-6.6, -3.2, -0.9], "range": [3.8, 3.1, 2.7], "range_without_RPBE": [0.3, 0.2, 0.2]}}}, "in_rev-vdW-DF2": {"apart": {"Ir(cyclo[C(CH2)CHCHCHCH])(cod)*": "Ir to 4 Ir; C to 1 Ir (×6); H to 1 Ir", "Ir(cod)*": "Ir to 4 Ir", "cyclo[C(CH2)CHCHCHCH]*": "C to 1 Ir (×6)"}, "along_the_path": {"before": {"eV_against_the_top_on_the_structures_mesh": -0.19, "parting_Ir1–C8_Å": 2.27, "bonded": "Ir to 4 Ir; C to 1 Ir (×5)"}, "top": {"eV_against_the_top_on_the_structures_mesh": 0.0, "parting_Ir1–C8_Å": 2.79, "bonded": "Ir to 4 Ir; C to 1 Ir (×5)"}, "after": {"eV_against_the_top_on_the_structures_mesh": -1.39, "parting_Ir1–C8_Å": 4.05, "bonded": "Ir to 4 Ir; C to 1 Ir (×6)"}}, "at_the_top": {"bonds_to_the_slab_Å": {"Ir1–Ir(s)": [2.6, 2.62, 2.78, 2.79], "C2–Ir(s)": [2.14], "C5–Ir(s)": [2.38], "C6–Ir(s)": [2.16], "C10–Ir(s)": [2.18], "C12–Ir(s)": [2.19]}, "own_bonds_Å": {"C2–C5": 1.45, "C5–C6": 1.47, "C6–C8": 1.47, "C8–C10": 1.47, "C5–C12": 1.49, "C10–C12": 1.46, "Ir1–C14": 2.23, "Ir1–C16": 2.19, "C14–C16": 1.42, "C16–C18": 1.53, "C18–C21": 1.54, "Ir1–C24": 2.18, "C21–C24": 1.51, "Ir1–C26": 2.23, "C24–C26": 1.42, "C26–C28": 1.52, "C14–C31": 1.51, "C28–C31": 1.54}, "bader_charge_e": 0.03, "bader_charges_e": {"Ir1": 0.22, "C2": -0.1, "C5": -0.06, "C6": -0.09, "C8": -0.07, "C10": -0.08, "C12": -0.13, "C14": -0.09, "C16": -0.1, "C18": 0.04, "C21": 0.05, "C24": -0.09, "C26": -0.1, "C28": 0.05, "C31": 0.04}, "work_function_eV": {"clean": 5.81, "with_it": 4.5}, "d_band_centre_of_the_bonded_atoms_when_clean_eV": -2.03, "largest_move_of_a_slab_atom_Å": 0.13, "wavenumbers_cm-1": "139i 45 55 65 76 91 110 139 147 183 193 225 246 280 287 306 318 352 363 393 426 440 469 475 485 546 569 618 628 667 673 727 749 775 788 806 808 830 839 843 847 868 877 895 942 953 954 962 973 974 980 992 997 1020 1050 1077 1143 1150 1159 1163 1187 1192 1214 1222 1244 1263 1277 1280 1292 1304 1314 1333 1341 1350 1400 1413 1418 1431 1435 1442 1458 2870 2881 2905 2914 2928 2948 2953 2957 2966 2982 2987 2999 3005 3017 3054 3073 3091 3134", "structure_Å": "Ir1 0.00 0.00 1.90; C2 -1.32 6.26 2.17; H3 -0.71 7.04 2.64; H4 -2.33 6.22 2.57; C5 -0.65 4.98 2.03; C6 -1.21 3.64 2.21; H7 -2.19 3.49 2.66; C8 -0.10 2.72 2.53; H9 -0.17 2.12 3.43; C10 1.15 3.43 2.23; H11 2.09 3.12 2.68; C12 0.83 4.84 2.00; H13 1.46 5.65 2.40; C14 -1.42 -1.32 3.01; H15 -2.36 -1.44 2.46; C16 -1.25 -0.09 3.70; H17 -2.05 0.64 3.55; C18 -0.48 0.01 5.01; H19 -0.97 0.76 5.65; H20 -0.57 -0.95 5.55; C21 1.00 0.39 4.81; H22 1.62 -0.06 5.61; H23 1.13 1.47 4.92; C24 1.53 -0.03 3.46; H25 2.40 0.53 3.09; C26 1.41 -1.36 2.97; H27 2.24 -1.68 2.31; C28 0.74 -2.50 3.71; H29 0.92 -2.38 4.79; H30 1.23 -3.44 3.42; C31 -0.77 -2.62 3.42; H32 -0.93 -3.34 2.60; H33 -1.31 -3.04 4.29; Ir(s) -1.38 -1.55 0.03; Ir(s) -1.37 1.17 0.04; Ir(s) 1.36 -1.55 0.04; Ir(s) 1.38 1.17 0.02; Ir(s) -1.39 6.67 0.07; Ir(s) -1.41 3.87 0.07; Ir(s) 1.41 3.88 0.11"}}, "notes": ["Whatever has over nine atoms other than H is in a wider cell than the rest. Each energy is taken against its own cell's clean slab."], "doubts": ["Some of these results are doubtful; see the notes after them."], "notes_on_the_results": {"doubts": ["Ir(cyclo[C(CH2)CHCHCHCH])(cod)* has a ring that lies on the slab, and holds its Ir by only one carbon, so it's well on the way to splitting."]}, "run_times": ["a search for a fragment's poses with the learned potential PET-MAD (158 atoms): 1,952 s on 16 vCPUs (AMD EPYC).", "a search for a step's saddles with the learned potential PET-MAD (158 atoms): 2,730 s on 16 vCPUs (AMD EPYC).", "rev-vdW-DF2 search for a saddle and its ends in our DFT code, with the learned potential PET-MAD choosing the steps, 2 runs (158 atoms): 1,804 to 4,007 s each on 16 vCPUs (AMD EPYC, Intel Xeon).", "rev-vdW-DF2 relaxation of a slab in our DFT code (125 atoms): 186 s on 16 vCPUs (Intel Xeon).", "a run of our DFT code that needed more memory, 2 runs (125 to 158 atoms): 285 to 365 s each on 16 vCPUs (AMD EPYC, Intel Xeon).", "rev-vdW-DF2 single point on a slab in our DFT code, with a search for lower electronic states, 2 runs (125 to 158 atoms): 990 to 1,316 s each on 32 vCPUs (Intel Xeon).", "r²SCAN+rVV10 single point on a slab in our DFT code, with a search for lower electronic states, 2 runs (125 to 158 atoms): 524 to 1,105 s each on 16 vCPUs (AMD EPYC, Intel Xeon).", "optB88-vdW single point on a slab in our DFT code, with a search for lower electronic states, 2 runs (125 to 158 atoms): 178 to 351 s each on 16 vCPUs (AMD EPYC).", "RPBE single point on a slab in our DFT code, with a search for lower electronic states, 2 runs (125 to 158 atoms): 165 to 183 s each on 16 vCPUs (AMD EPYC).", "rev-vdW-DF2 single point on a slab in our DFT code, with a search for lower electronic states (125 atoms): 92 s on 16 vCPUs (AMD EPYC).", "searches for saddles and their ends with a learned potential, and not DFT (158 atoms): 41 s on one shared H100.", "rev-vdW-DF2 force constants of an adsorbate by finite differences in our DFT code, 6 runs (158 atoms): 1,331 to 4,982 s each on 16 vCPUs (AMD EPYC, Intel Xeon)."]}